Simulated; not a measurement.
{"formula": "BaScBi", "space_group": "I4/mmm", "property": "electric field gradients and quadrupole couplings", "method": {"name": "r²SCAN+rVV10", "program": "dft", "known_error": "In our tests on 74 crystals, none a known magnet or with a U, 83 quadrupole couplings lay typically 10% from the measured ones, but small ones can be far off, and in four salts with nearly degenerate d orbitals Fe's Mössbauer splittings were mostly 1.6 to 3 times too large."}, "notes": ["The gradients are for atoms at rest. Vzz is the tensor's principal value of largest size. A coupling is the size of eQVzz/h, for the isotope's tabulated quadrupole moment Q (Stone, IAEA, INDC(NDS)-0833, 2021, and for Bi arXiv:2503.19488). The gradients are calculated with harder PAW data than usual, which can change the gradients at elements other than Bi by about a tenth.", "Spin–orbit coupling is left out, which can move the gradients at and beside Bi. In our tests it moved some heavy elements' by next to nothing, and Bi's in Bi₂Se₃ by over half.", "The gradients are those of the magnetic state, whose order, uneven filling of the orbitals or slight distortion can give a site a gradient or an asymmetry that the structure's symmetry forbids. Where it makes a site's atoms differ, the largest is given. An NQR line leaves out the hyperfine field of that order, which would split it.", "The remaining notes are on the crystal's structure and ground state.", "r²SCAN+rVV10 can give a metal moments that are too large, or that the real one lacks, and can choose the wrong order."], "caution": "Some of these results are doubtful; see the notes after them.", "structure": {"cell": {"a": 4.798, "c": 17.804}, "sites": [["Ba", "4e", 0, 0, 0.1732], ["Sc", "4c", 0, 0.5, 0], ["Bi", "4e", 0, 0, 0.3848]], "relaxed_in": "r²SCAN+rVV10", "starting_structure": "a calculated one from the Alexandria database"}, "values": {"sites": {"Ba": {"Vzz_1e21_V_per_m2": 0.18, "asymmetry": 0.0, "isotope": "137Ba", "quadrupole_coupling_size_MHz": 1.04, "highest_NQR_line_MHz": 0.521}, "Sc": {"Vzz_1e21_V_per_m2": 2.93, "asymmetry": 0.69, "isotope": "45Sc", "quadrupole_coupling_size_MHz": 15.6, "highest_NQR_line_MHz": 3.18}, "Bi": {"Vzz_1e21_V_per_m2": 1.34, "asymmetry": 0.0, "Vzz_axis": "along c", "isotope": "209Bi", "quadrupole_coupling_size_MHz": 13.7, "highest_NQR_line_MHz": 2.29}}}, "ground_state": {"method": "r²SCAN+rVV10", "program": "dft", "energy_above_hull_meV_per_atom": 53, "magnetic_order": "ferromagnetic"}, "notes_on_the_results": {"notes": ["By Löwdin's projections, Bi's p orbital along the axis of Vzz holds 1.35 electrons, and the two across it 1.32 each on average. These counts move charge from anions to cations, so they compare only between sites with like neighbours, and to about 0.03 electron. In our tests an imbalance of under 0.2 electron followed the gradient poorly.", "At Ba and Sc, a coarser mesh of k-points may change the gradient by up to a quarter, or by 0.04 × 10²¹ V/m² where it is small."]}, "run_times": {"this_property": ["r²SCAN+rVV10 single point with electric field gradients, 2 runs (6 atoms, spin-polarised, 800 eV cutoff): 71 s (1,125 k-points) and 94 s (1,944 k-points) on 16 vCPUs (AMD EPYC).", "r²SCAN+rVV10 single point (6 atoms, 512 k-points, spin-polarised): 21 s on 16 vCPUs (AMD EPYC).", "Together these used 50 vCPU-minutes."]}}